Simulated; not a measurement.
{"formula": "Y2Ti2Fe15", "space_group": "R-3m", "property": "orbital make-up of the electronic states", "method": {"name": "r²SCAN, with Löwdin's projections of the states", "program": "our DFT code", "known_error": "In our tests on 61 crystals, our DFT code and VASP agreed within 0.05 eV on a centre and 1 point on a share nine times in ten, but another choice of orbitals often changes a share by 10 to 60% of itself, and typically moves a centre by 0.1 eV, or by 0.3 for an early metal's d and 0.7 for a metal's p."}, "notes": ["Our DFT code projects the states on free atoms' orbitals, made orthogonal by Löwdin's method, and our own script averages over energy, so counts and shares are approximate.", "A shell's centre is the mean energy of the middle 80% of its filled states, over all its element's atoms, and its marks are the means around their 10% and 90% points. Its count includes its share of the bonds, so a formally empty shell has one too.", "Energies are from the Fermi level, and states are counted down to −12 eV, or −17 for Y 4d and Ti 3d. A shell may have gaps between its marks, so its centre is a mean and needn't be a level. Weight in a distant band can pull a mark far out, and the centre too.", "Densities of states are of both spins, and are converged to about 5%, except beside narrow peaks and in dips. Those at the Fermi level are averaged over about 0.1 eV, so beside a steep edge they take in its tail.", "The rest of the states lies in shells that aren't named, such as most elements' outer s, or in no orbital, as between the atoms. Most metals' empty p shells aren't projected on, so their neighbours' counts and shares take in part of that weight.", "The d shell of Y is wide enough to take in part of the neighbours' states, so its weight in the filled states and at the Fermi level can be too high.", "The remaining notes are on the crystal's structure and ground state.", "r²SCAN puts the magnetic metals Cr, Fe and Co too low in energy beside many of their compounds, so one that has been made can seem unstable, most of all where that element is among its competing phases.", "r²SCAN can give a metal moments that are too large, or that the real one lacks, and can choose the wrong order."], "values": {"filled_shells": {"Y 4d": {"electrons_per_atom": 2.3, "centre_eV": -2.21, "lower_mark_eV": -4.6, "upper_mark_eV": -0.5}, "Ti 3d": {"electrons_per_atom": 3.0, "centre_eV": -2.01, "lower_mark_eV": -4.1, "upper_mark_eV": -0.6}, "Fe 3d": {"electrons_per_atom": 6.7, "centre_eV": -2.52, "lower_mark_eV": -4.3, "upper_mark_eV": -0.8}}, "states_at_the_fermi_level_per_eV_per_atom": 0.47, "mean_states_per_eV_per_atom_in_ranges_from_the_fermi_level": {"−1.5 to 0 eV": 1.22, "−0.3 to 0 eV": 0.5, "0 to 0.3 eV": 0.58, "0 to 1.5 eV": 0.83}, "shares_at_the_fermi_level_percent": {"Fe 3d": 60, "Ti 3d": 11, "Y 4d": 8, "the rest": 21}, "states_at_the_fermi_level_per_eV_per_atom_of_its_element": {"Y 4d": 0.34, "Ti 3d": 0.48, "Fe 3d": 0.36}}, "structure": {"cell": {"a": 8.616, "c": 12.552}, "sites": [["Y", "6c", 0, 0, 0.3491], ["Ti", "6c", 0, 0, 0.1027], ["Fe", "9d", 0.5, 0, 0.5], ["Fe", "18f", 0.2986, 0, 0], ["Fe", "18h", 0.1656, 0.8344, 0.4906]], "relaxed_in": "r²SCAN", "starting_structure": "a calculated one from the Alexandria database"}, "ground_state": {"method": "r²SCAN", "program": "our DFT code", "energy_above_hull_meV_per_atom": 27, "magnetic_order": "ferrimagnetic"}, "notes_on_the_results": {"notes": ["Within 1.5 eV of the Fermi level the density of states, per eV and atom and averaged over about 0.1 eV, is highest (1.91) at −1.45 eV. Within 1.5 eV of the Fermi level it is lowest (0.44) at −0.05 eV."]}, "run_times": {"this_property": ["Our DFT code, r²SCAN single point with density of states (19 atoms, 6×6×6 k-mesh, 10×10×10 k-mesh for the density of states, spin-polarised): 58 s on 16 vCPUs (AMD EPYC)."]}}